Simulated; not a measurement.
{"capacitor": "A film of wurtzite Al₀.₇₅Y₀.₂₅N (0001), 8 cation planes thick, at the polar bulk's lattice, between Co(0001) electrodes", "model": "It's a periodic stack at 0 K, which starts as one domain with abrupt, coherent interfaces, though the search may move their outermost anions. One slab of the electrode joins the film's top to the next image's bottom, which shorts the capacitor. The cell's area is 37.3 Å², each plane has 4 of the film's cations, and the electrodes are strained onto it. The alloy is one ordered arrangement, with the same composition in every layer, and its rarer cations in zigzag chains of neighbours across the film, so its gap can differ from a random alloy's. Unless a change is named, the film starts stoichiometric, in whole bilayers. Polarisation is counted from the flat, layered form's, so it points to the metal-polar face.", "method": "Plane-wave PAW DFT in VASP 6.6.1 at 520 eV, with 4 irreducible k-points, Gaussian smearing of 0.15 eV and collinear spin. For each face the learned potential PET-MAD proposed structures, from a basin-hopping search of the registry and the outermost atoms' places, at one orientation of the electrode. Where it found several low ones, they were ranked by three DFT steps each, in a film of 6 cation planes whose middle was held as in the bulk. The whole stack's atoms and its third cell vector were then relaxed in r²SCAN+rVV10, with PET-MAD proposing the steps. Every other method is a single point on that structure. A barrier is the distance from the Fermi level to the film's band edge, extrapolated to its outermost cations along the straight line of the electrostatic potential at its middle's atoms, whose slope is the field. In a polar (001) fluorite that line is fitted with a tail from each face, which falls to 31% a plane, so its field is the one that the middle would have without the faces' distortions. r²SCAN+rVV10's edges are those of a crystal that repeats the film's middle, on a Γ-centred mesh and without spin–orbit coupling. Each other method's edges are those, moved by its difference from r²SCAN+rVV10 in the bulk. r²SCAN+rVV10, PBEsol, LDA and RPBE, whose gaps are too small, are each self-consistent in the whole stack. The values with HSE06's edges keep r²SCAN+rVV10's potential and Fermi level in the stack. The polarisation is the Berry phase of the crystal that repeats the middle, and the displacement field adds the electrons' response to the film's field, by PBEsol's optical permittivity. A layer's offset is null where it lacks a fifth or more of the bulk's anions. A contact is a pair within 1.2 times the sum of its covalent radii, and isn't a bond where anions lie between two metals.", "known_errors": "These ideal interfaces miss our marks against measured ones, which are rough, oxidised and full of defects. Our 52 barriers with HSE06's edges are a mean of 0.6 eV (28%) off, counting three that we couldn't calculate as wholly wrong, and their changes between electrodes 0.47 eV (94%), with 71% of signs right. In GaN the Fermi level always came out too near the valence band, by up to 1.2 eV. In our own tests, HSE06 in the whole stack differed from its edges alone by a mean of 0.15 eV, and by up to 0.7 (25%). An electrode twice as thick moved two stacks' barriers by up to 0.07 eV (3%), and Quantum ESPRESSO matched VASP's PBEsol barriers to a mean of 0.01 eV (under 1%). The barriers' changes on switching also miss our mark. Eight are a mean of 0.7 eV (130%) from measured ones, which is worse than guessing no change. SrRuO₃'s screening length on BaTiO₃ is 2.1 and 3.4 times two measured ones. An electrode twice as thick moved two stacks' changes by 0.05 eV (14 and 10%). Faces of nearly the same energy can have very different barriers, and the search can miss a lower one. Between HfO₂, Hf₀.₅Zr₀.₅O₂ and ZrO₂ on one electrode, beyond the usual shift between those films, 30% of the barriers differed by over 0.25 eV (14% of their mean), and the worst by 2.5 eV, which can reverse the change on switching. So such a difference may come from the face that was found, and not from the film or electrode.", "numerical_checks": "The relaxation took 6 DFT points, and left a largest force of 0.018 eV/Å. A finer k-mesh moves PBEsol's barriers by up to 0.015 eV (0.5% of its gap), and the voltage across the film from 0.249 to 0.255 V (by 2%).", "the_film's_bulk": {"lattice": "stress-free", "atoms_in_its_cell": 16, "that_cell's_r²SCAN+rVV10_edges_A": [6.498, 6.688, 5.12], "angles_deg": [90.0, 90.0, 121.0], "gaps_eV": {"r²SCAN+rVV10": 3.31, "PBEsol": 2.75, "LDA": 2.81, "RPBE": 2.88, "TASK": 4.33, "HSE06": 4.06}, "the_polar_phase's_r²SCAN+rVV10_polarisation_across_the_film_uC_per_cm2": 114.9, "its_PBEsol_optical_permittivity": 5.39}, "the_electrodes": {"crystal": "hcp Co", "face": "Co(0001)", "r²SCAN+rVV10_bulk_a_b_c_A": [2.466, 2.466, 4.002], "principal_strains_to_fit_the_film_percent": [2.5, -1.4], "atomic_planes": 6, "atoms_in_its_first_plane": {"Co": 7}}, "on_switching": {"about": "The downward state is the upward one inverted. Each polarity has its own lowest interfaces, so these include any change in their bonding or registry, which a real electrode may not follow. The effective screening length is ε₀ times the barrier's change over the displacement field's, and is negative where that bonding outweighs the imperfect screening.", "either_electrode": {"electron_barrier_with_the_polarisation_pointing_away_less_towards_it_eV": {"r²SCAN+rVV10": -0.3, "PBEsol": -0.25, "LDA": -0.24, "RPBE": -0.25, "the_methods_agree_in_sign": "yes", "PBEsol_on_a_finer_k-mesh": -0.26}, "r²SCAN+rVV10_effective_screening_length_A": -0.011}}, "polarised_upwards": {"outcome": "It stays polar, with 101% of the bulk's polarisation across its middle.", "between_the_outermost_cation_planes_A": 17.96, "barriers_at_the_bottom_and_top_eV": {"HSE06's edges on r²SCAN+rVV10's line-up": {"for_electrons": [1.52, 1.81], "for_holes": [2.52, 2.22]}, "r²SCAN+rVV10": {"for_electrons": [1.42, 1.72], "for_holes": [1.86, 1.57]}, "PBEsol": {"for_electrons": [1.09, 1.34], "for_holes": [1.63, 1.38]}, "LDA": {"for_electrons": [1.17, 1.41], "for_holes": [1.61, 1.37]}, "RPBE": {"for_electrons": [1.16, 1.42], "for_holes": [1.69, 1.43]}, "PBEsol_on_a_finer_k-mesh": {"for_electrons": [1.1, 1.35], "for_holes": [1.62, 1.37]}}, "upward_field_in_the_film_MV_per_cm": {"r²SCAN+rVV10": 1.6, "PBEsol": 1.4, "LDA": 1.3, "RPBE": 1.4}, "r²SCAN+rVV10_in_the_middle": {"upward_polarisation_of_its_structure_at_no_field_uC_per_cm2": 116.0, "upward_displacement_field_uC_per_cm2": 116.8, "strain_across_the_film_percent": 0.1}, "r²SCAN+rVV10_cation_planes_from_the_bottom": {"height_A": [0.0, 2.55, 5.11, 7.68, 10.24, 12.8, 15.38, 17.96], "cations'_offset_above_their_layer's_anions_A": [0.57, 0.57, 0.58, 0.58, 0.58, 0.58, 0.58, 0.61], "that_offset_in_the_bulk_A": [0.57, 0.57, 0.57, 0.57, 0.57, 0.57, 0.57, 0.57], "states_at_the_Fermi_level_per_eV_and_cation": [0.021, 0.0034, 0.00033, 9.2e-05, 0.00022, 0.0011, 0.0098, 0.042], "cations'_mean_Bader_charge_e": [2.27, 2.28, 2.28, 2.28, 2.28, 2.28, 2.28, 2.13]}, "r²SCAN+rVV10_interfaces": {"bottom": {"outermost_cations_to_the_electrode's_first_plane_A": 2.43, "that_plane's_buckling_A": 0.24, "outermost_non-metals'_heights_beyond_those_cations_A": {"N": [0.14, 0.59, 0.72, 0.84]}, "contacts_from_the_film_to_the_electrode": [{"pair": "N–Co", "per_nm2": 21.5, "shortest_and_mean_A": [2.07, 2.14]}, {"pair": "Al–Co", "per_nm2": 13.4, "shortest_and_mean_A": [2.58, 2.67]}, {"pair": "Y–Co", "per_nm2": 10.7, "shortest_and_mean_A": [2.82, 3.09]}], "Bader_charge_of_the_electrode's_nearer_half_e_per_nm2": 2.83, "outermost_non-metals'_mean_Bader_charges_e": {"N": -2.01}, "mean_moment_in_the_electrode's_first_plane_muB": 1.86, "search": "PET-MAD relaxed 192 structures, and DFT tried 4. In J/m² over the chosen one they had 0.00, 0.23, 0.23, 0.47 in r²SCAN+rVV10, roughly, and 0.00, 0.21, 0.35, 0.49 on PET-MAD."}, "top": {"outermost_cations_to_the_electrode's_first_plane_A": 2.38, "that_plane's_buckling_A": 0.52, "outermost_non-metals'_heights_beyond_those_cations_A": {"N": [-0.75, -0.75, -0.72, -0.2]}, "contacts_from_the_film_to_the_electrode": [{"pair": "N–Co", "per_nm2": 2.7, "shortest_and_mean_A": [2.34, 2.34]}, {"pair": "Al–Co", "per_nm2": 18.8, "shortest_and_mean_A": [2.52, 2.69]}, {"pair": "Y–Co", "per_nm2": 18.8, "shortest_and_mean_A": [2.67, 3.29]}], "Bader_charge_of_the_electrode's_nearer_half_e_per_nm2": -4.33, "outermost_non-metals'_mean_Bader_charges_e": {"N": -2.25}, "mean_moment_in_the_electrode's_first_plane_muB": 1.82, "search": "PET-MAD relaxed 192 structures, and DFT tried 4. In J/m² over the chosen one they had 0.00, 0.22, 0.67, 0.21 in r²SCAN+rVV10, roughly, and 0.00, 0.21, 0.22, 0.26 on PET-MAD."}}, "r²SCAN+rVV10_structure": {"formula": "Y8N32Al24Co42", "cell_A": [[6.498, 0.0, 0.0], [-3.441, 5.734, 0.0], [1.867, -0.497, 32.745]], "only_these_atoms_are_printed": "those from 0.7 Å inside the outermost cations' planes to 3.7 Å outside", "atoms_x_y_z_A": "Co 5.49 0.44 -2.53; Co -0.15 5.13 -2.52; Co -2.48 4.37 -2.47; Co 1.82 3.60 -2.46; Co -0.45 2.80 -2.46; Co 1.36 1.02 -2.29; Co 3.65 1.95 -2.29; N 3.11 3.41 -0.84; N 4.59 0.97 -0.72; N -0.17 3.77 -0.59; N 1.55 0.89 -0.14; Al 1.44 2.74 -0.05; Al 4.75 2.76 -0.04; Al -0.30 5.67 -0.01; Y 2.77 5.44 0.10; N 2.97 5.67 17.77; Al -0.02 3.84 17.84; Y 1.79 1.03 17.95; Al 4.87 1.01 18.02; Al 3.21 3.80 18.04; Co 6.12 0.04 20.09; Co 4.08 1.72 20.30; Co 0.30 5.00 20.33; Co -0.08 2.55 20.33; Co -1.95 4.13 20.35; Co 2.19 3.29 20.37; Co 1.85 0.87 20.61"}}, "run_times": ["r²SCAN+rVV10 relaxation of the film's bulk crystal in VASP (16 atoms): 2,706 s on 32 vCPUs (AMD EPYC).", "r²SCAN+rVV10, PBEsol, LDA, RPBE, TASK band edges of the film's bulk crystal in VASP (16 atoms): 97 s on 32 vCPUs (AMD EPYC).", "HSE06 band edges of the film's bulk crystal in VASP (16 atoms): 1,604 s on 32 vCPUs (AMD EPYC).", "r²SCAN+rVV10 Berry phases and PBEsol optical permittivity of the film's bulk crystal in VASP (16 atoms): 732 s on 32 vCPUs (AMD EPYC).", "r²SCAN+rVV10 relaxation of an electrode's bulk crystal in VASP (2 atoms): 324 s on 16 vCPUs (AMD EPYC).", "search for an interface's structure with the learned potential PET-MAD, 2 runs (74 atoms): 286 to 435 s each on 32 vCPUs (AMD EPYC, Intel Xeon).", "first relaxation of a capacitor with the learned potential PET-MAD, 8 runs (90 to 106 atoms): 16 to 23 s each on 8 vCPUs (AMD EPYC).", "r²SCAN+rVV10 relaxation of a capacitor in VASP, with steps from PET-MAD, 8 runs (90 to 106 atoms): 3,710 to 6,384 s each on 32 vCPUs (AMD EPYC, Intel Xeon).", "r²SCAN+rVV10 single point of a capacitor in VASP, with Bader charges by critic2 (106 atoms): 2,820 s on 32 vCPUs (AMD EPYC).", "PBEsol, LDA, RPBE single points of a capacitor in VASP (106 atoms): 2,531 s on 32 vCPUs (Intel Xeon).", "PBEsol single point of a capacitor in VASP (106 atoms): 2,753 s on 32 vCPUs (AMD EPYC).", "single points of a capacitor in VASP, with no result: 1,301 s on 32 vCPUs (AMD EPYC).", "r²SCAN+rVV10 band edges and Berry phase of a crystal that repeats the film's middle in VASP (16 atoms): 134 s on 32 vCPUs (AMD EPYC)."]}